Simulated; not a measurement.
{"formula": "As2S3", "space_group": "P2_1/c", "property": "relaxed structure and ground state", "method": {"name": "BEEF-vdW", "program": "VASP 6.6.1", "in_general": "The crystal is relaxed with density functional theory in VASP, a plane-wave PAW code, using BEEF-vdW, a nonlocal van der Waals functional that was trained on molecules, solids and surfaces, with spin. DFT starts from a learned potential's guess (PET-MAD or PET-OMat) where that lies near the starting structure, and from the starting structure too where the guess goes far. A few collinear magnetic orders are tried wherever a moment survives, and the relaxation keeps the starting symmetry unless such an order lowers it. All this is at 0 K, for perfectly ordered crystals, without zero-point energy, spin–orbit coupling or a Hubbard U. VASP gives the energies, forces and stresses, and our own optimiser moves the atoms and the cell, with the stress corrected for the finite cutoff."}, "values": {"volume_Å3_per_atom": 28.93, "density_g_per_cm3": 2.82, "formation_energy_eV_per_atom": -0.153, "band_gap_eV": 2.28, "least_direct_gap_eV": 2.35, "magnetic_order": "none"}, "structure": {"cell": {"a": 4.709, "b": 10.773, "c": 12.316, "beta": 112.17}, "sites": [["As", "4e", 0.093, 0.3139, 0.2302], ["As", "4e", 0.3849, 0.1802, 0.0225], ["S", "4e", 0.028, 0.7267, 0.1215], ["S", "4e", 0.1845, 0.1268, 0.1599], ["S", "4e", 0.3811, 0.6355, 0.905]], "relaxed_in": "BEEF-vdW", "starting_structure": "a measured one from the Crystallography Open Database", "before_relaxation": {"space_group": "P2_1/c", "cell": {"a": 4.256, "b": 9.577, "c": 12.191, "beta": 109.75}, "sites": [["As", "4e", 0.098, 0.3083, 0.2353], ["As", "4e", 0.374, 0.1788, 0.0132], ["S", "4e", 0.0634, 0.7065, 0.1223], ["S", "4e", 0.1627, 0.1028, 0.1526], ["S", "4e", 0.3934, 0.6213, 0.9015]]}}, "measured": ["Measured at an unlisted temperature: a = 4.256 Å, b = 9.577 Å, c = 12.191 Å and β = 109.75° (Mullen and Nowacki, Zeitschrift für Kristallographie 136, 48, 1972; COD 9008211). The relaxed volume is 23.7% larger. In the measured cell, the relaxed fractional coordinates put every atom within 0.26 Å of its measured place."], "notes_on_the_results": {"notes": ["Relaxed As₂S₃: space group P2_1/c, 20 atoms in the primitive cell, 28.93 Å³ per atom, 2.82 g/cm³", "Neighbours: As1 has 3 S (1 at 2.29, 1 at 2.30 and 1 at 2.31 Å) [AsS₃ trigonal pyramid]. As2 has 3 S (1 at 2.28, 1 at 2.30 and 1 at 2.31 Å) [AsS₃ trigonal pyramid]. S1 has 2 As at 2.31 Å (92° apart). S2 has 2 As at 2.30 Å (104° apart). S3 has 2 As at 2.28 and 2.29 Å (106° apart).", "The strongest bonds, judged by their lengths, form layers, and the shortest contact between those is S–S at 3.64 Å.", "DFT ends in this structure both from the starting structure and from a learned potential's guess.", "Formation energy: −0.153 eV per atom, from grey As (space group R-3m) and orthorhombic S₈ (space group Fddd).", "Magnetism: no moments survive from a start with parallel spins.", "Band gap (BEEF-vdW): 2.28 eV, indirect, from a point near k = (0.4, 0, 0.06) to a point near k = (0.04, 0.17, −0.15). The least direct gap is 2.35 eV, at Γ. Here k is in the reciprocal axes of the conventional cell."]}, "run_times": {"this_calculation": ["VASP, BEEF-vdW single point, 2 runs (20 atoms, spin-polarised, light settings): 80 s (12 k-points) and 92 s (8 k-points) on 32 vCPUs (AMD EPYC).", "The learned potential PET-OMat, finite-difference Hessian to precondition DFT's relaxation, 5 runs (20 atoms): 10 to 11 s each on 4 vCPUs (AMD EPYC), summing to 52 s.", "VASP, BEEF-vdW relaxation, 5 runs (20 atoms): from 1.9 min (6 k-points, 4 steps) to 8.9 min (8 k-points, 10 steps) on 32 vCPUs, summing to 29 min.", "VASP, BEEF-vdW single point with band energies (20 atoms, 20 k-points, bands at 128 k-points): 6.8 min on 32 vCPUs (Intel Xeon).", "Together these used 21 vCPU-hours."]}}